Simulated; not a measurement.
{"formula": "YBiRu2O7", "space_group": "Imma", "property": "electric field gradients and quadrupole couplings", "method": {"name": "r²SCAN", "program": "dft", "known_error": "In our tests on 74 crystals, none a known magnet or with a U, 83 quadrupole couplings lay typically 10% from the measured ones, but small ones can be far off, and in four salts with nearly degenerate d orbitals Fe's Mössbauer splittings were mostly 1.6 to 3 times too large."}, "notes": ["The gradients are for atoms at rest. Vzz is the tensor's principal value of largest size. A coupling is the size of eQVzz/h, for the isotope's tabulated quadrupole moment Q (Stone, IAEA, INDC(NDS)-0833, 2021, and for Bi arXiv:2503.19488). A site's number counts its element's sites in the structure's order. The gradients are calculated with harder PAW data than usual, which can change the gradients at elements other than Bi by about a tenth.", "Spin–orbit coupling is left out, which can move the gradients at and beside Bi. In our tests it moved some heavy elements' by next to nothing, and Bi's in Bi₂Se₃ by over half.", "The remaining notes are on the crystal's structure and ground state.", "The ground state's band edges weren't searched for again with spin–orbit coupling, so its gap with that may be too wide. The ground state's two gaps alone don't show whether spin–orbit coupling has inverted the bands.", "The magnetic orders were compared without spin–orbit coupling, which is strong on Ru, and can change which is lowest.", "r²SCAN can choose the wrong magnetic order, or give one to a crystal that really has none."], "caution": "The crystal's structure or ground state is in some doubt; see the notes after the results.", "values": {"sites": {"Y": {"Vzz_1e21_V_per_m2": -13.9, "asymmetry": 0.1}, "Bi": {"Vzz_1e21_V_per_m2": -10.2, "asymmetry": 0.77, "Vzz_axis": "towards a neighbouring O", "isotope": "209Bi", "quadrupole_coupling_size_MHz": 104, "highest_NQR_line_MHz": 16.4}, "Ru1": {"Vzz_1e21_V_per_m2": -14.1, "asymmetry": 0.26, "isotope": "101Ru", "quadrupole_coupling_size_MHz": 157, "highest_NQR_line_MHz": 46.5}, "Ru2": {"Vzz_1e21_V_per_m2": -14.8, "asymmetry": 0.2, "isotope": "101Ru", "quadrupole_coupling_size_MHz": 164, "highest_NQR_line_MHz": 48.9}, "O1": {"Vzz_1e21_V_per_m2": -3.14, "asymmetry": 0.73, "isotope": "17O", "quadrupole_coupling_size_MHz": 1.94, "highest_NQR_line_MHz": 0.538}, "O2": {"Vzz_1e21_V_per_m2": 4.29, "asymmetry": 0.49, "isotope": "17O", "quadrupole_coupling_size_MHz": 2.65, "highest_NQR_line_MHz": 0.763}, "O3": {"Vzz_1e21_V_per_m2": 5.59, "asymmetry": 0.22, "isotope": "17O", "quadrupole_coupling_size_MHz": 3.46, "highest_NQR_line_MHz": 1.03}, "O4": {"Vzz_1e21_V_per_m2": 5.37, "asymmetry": 0.51, "isotope": "17O", "quadrupole_coupling_size_MHz": 3.32, "highest_NQR_line_MHz": 0.952}}}, "structure": {"cell": {"a": 7.214, "b": 7.27, "c": 10.26}, "sites": [["Y", "4a", 0, 0, 0], ["Bi", "4c", 0.25, 0.25, 0.25], ["Ru", "4b", 0, 0, 0.5], ["Ru", "4d", 0.25, 0.25, 0.75], ["O", "4e", 0, 0.25, 0.1168], ["O", "4e", 0, 0.25, 0.4214], ["O", "4e", 0, 0.25, 0.8336], ["O", "16j", 0.2101, 0.0437, 0.6234]], "relaxed_in": "r²SCAN", "starting_structure": "a calculated one from the Materials Project"}, "ground_state": {"method": "r²SCAN", "program": "dft", "energy_above_hull_meV_per_atom": 7, "magnetic_order": "antiferromagnetic"}, "notes_on_the_results": {"notes": ["By Löwdin's projections, Bi's p orbital along the axis of Vzz holds 0.51 electrons, and the two across it 0.53 each on average. These counts move charge from anions to cations, so they compare only between sites with like neighbours, and to about 0.03 electron. In our tests an imbalance of under 0.2 electron followed the gradient poorly.", "The gradients are those of the magnetic state, whose order, uneven filling of the orbitals or slight distortion can give a site a gradient or an asymmetry that the structure's symmetry forbids. Where it makes a site's atoms differ, the largest is given. Vzz runs from −4.88 to +5.37 at O4. An NQR line leaves out the hyperfine field of that order, which would split it.", "The remaining notes are on the crystal's structure and ground state.", "One compound that might be among its lowest competing phases, Bi₁₅Ru₁₆O₅₅ (from the Materials Project, space group Cm, with 172 atoms in its primitive cell), went uncalculated, so the energy above the hull may be too low.", "In its magnetic order, a distortion shifts atoms by up to 0.09 Å, which is averaged out in the structure that is given.", "Without a U, the gap in r²SCAN of a compound with moments on an open d shell can be several times too narrow."]}, "run_times": {"this_property": ["r²SCAN single point with electric field gradients (44 atoms, 192 k-points, spin-polarised, 800 eV cutoff): 13 min on 16 vCPUs (AMD EPYC).", "r²SCAN single point (44 atoms, 192 k-points, spin-polarised): 5.0 min on 16 vCPUs (AMD EPYC).", "Together these used 4.9 vCPU-hours."]}}